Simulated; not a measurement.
{"material": "amorphous Si₃N₄", "defect": "interstitial Cl", "method": "These results are calculated by density functional theory, in the hybrid HSE06 unless a key names another functional. The film is modelled by 6 periodic cells, with no surface, which were chosen from 32 for a low energy, a wide gap and few dangling bonds. First learned NEP potentials quenched them from the melt at about 20 K/ps and a chosen density, with springs against gas molecules, and the learned PET-MAD-S 1.6 annealed those. r²SCAN then aged each by keeping whichever of over 100 local disturbances lowered it, and r²SCAN+rVV10 relaxed it to zero stress. Plain r²SCAN then relaxed its atoms once more. Each site is a random hollow of a cell. The film only relaxes about the defect, and isn't melted or annealed with it, so an impurity that was there during growth may be bonded otherwise. The search can move the defect by a bond or more, and to another place at each charge. Our plane-wave PAW DFT code relaxed each charge at fixed volume and spin, first in r²SCAN (500 eV) from distorted starts and from the neighbouring charges' structures, and then in HSE06 (450 eV) from the best of those, at Γ. Spin–orbit coupling and zero-point motion are left out. Charged cells have Kumagai and Oba's correction, and vertical levels that of Gake et al., both in our own code, with the film's dielectric constants from perturbation theory in r²SCAN, at Γ in one to three of its cells.", "known_error": "In our tests, mostly on vacancies, H and main-group guests in oxides and nitrides, a site's thermodynamic level in HSE06 moved by 0.05 eV in VASP at the same structures (root mean square), by 0.2 in a cell four times as large, and by 0.2 with 60% more starts, which moved a mean of six sites by 0.1. Most hardly moved, and a few by 1 eV or more. Those starts moved HSE06's vertical levels by 0.4 eV, and formation energies in both HSE06 and r²SCAN by 0.2, apart from two sites in Si₃N₄. Where we compared them, HSE06's gaps of such cells lay from about 1.5 eV under measured ones (SiO₂ and AlN) to about 1 over (Nb₂O₅), so whether a level near an edge is in a real film's gap isn't settled.", "check_against_measurements": "We found no measured level of an identified defect in an amorphous nitride. In HSE06, eleven vertical levels in amorphous oxides were 0.9 eV from measured absorption, photoemission and detrapping energies (root mean square), which misses our bar of 0.6, though an absorption also has the attraction that these leave out. The error in a change was 1.2 eV, against 2.1 for predicting none. HSE06's thermodynamic levels in two silicate glasses failed against redox potentials in melts: under 80% of pairs were in order, and changes were worse than predicting none. A melt compensates each charge and these cells don't, and the errors follow the defect's charge, by about 1 eV for each unit.", "definitions": "A level is the Fermi level at which two relaxed charges are equal in energy, whatever barrier lies between them. A vertical level keeps the atoms of its first charge, and has no attraction between electron and hole. Each method's edges are its own highest filled and lowest empty levels of the same cell with nothing added. They can be tail states, and they and the film's own traps can lie on the miscoordinated atoms that a fast quench leaves. U is the level at which a charge gains an electron less that at which it loses one. It is given only at sites where every carrier is on or beside the defect, so its mean needn't be the difference of the mean levels. A carrier counts as spread if under about half of it lies in a sphere of 15 atoms' volume. So small a cell can't hold a shallow, hydrogen-like state. A state with no unpaired electron is spin-restricted. Each method has its own state of each charge, which is the lowest that it found, except that one with a spread carrier has to be 0.7 eV lower to count, and one with a carrier trapped elsewhere 0.5 eV. Charges that weren't tried can be lower, as the film itself can trap further carriers. A bond is any contact within 0.45 Å of the covalent radii's sum that no third atom bridges at over 80°. Formation energies have the Fermi level at the method's own valence edge, and exchange atoms with Cl₂ molecules. They leave out what the glass itself gained, where undoing the defect shows a gain. An atom's spin or share is that in its Voronoi cell.", "charges_tried": ["+1", "0", "−1"], "site": "2 of 6", "place_angstrom": [0.98, 6.02, 8.72], "the_host_cells_atoms_by_number_of_bonds_in_r2scan": {"N": {"2": 1, "3": 60, "4": 3}, "Si": {"4": 46, "5": 2}}, "structure_before_relaxing_made_from_the_r2scan_host": {"lattice_angstrom": [[10.619, -0.158, -0.106], [-0.158, 10.69, -0.141], [-0.106, -0.141, 10.479]], "positions_angstrom": {"N1": [0.55, 4.46, 7.62], "N2": [4.6, 6.64, 1.6], "N3": [0.06, 0.04, 9.48], "N4": [8.17, 7.61, 5.54], "N5": [5.01, 1.41, 7.91], "N6": [9.99, 6.92, 7.73], "N7": [3.79, 0.19, 2.84], "N8": [1.54, 6.43, 2.78], "N9": [5.34, 2.45, 2.53], "N10": [9.63, 4.79, 9.61], "N11": [8.57, 9.39, 0.23], "N12": [2.85, 2.61, 3.83], "N13": [8.96, 4.4, 1.33], "N14": [6.06, 8.9, 1.23], "N15": [9.39, 5.34, 3.94], "N16": [0.97, 1.73, 7.36], "N17": [8.9, 1.53, 7.37], "N18": [7.3, 2.91, 9.3], "N19": [1.65, 4.62, 5.12], "N20": [2.07, 8.1, 8.61], "N21": [0.48, 9.07, 1.73], "N22": [0.34, 3.34, 2.8], "N23": [2.88, 5.61, 7.9], "N24": [4.03, 3.67, 6.18], "N25": [1.42, 6.94, 6.08], "N26": [4.28, 9.87, 5.14], "N27": [3.47, 9.45, 0.34], "N28": [5.15, 1.53, 4.97], "N29": [1.36, 10.52, 4.1], "N30": [-0.05, 8.21, 4.43], "N31": [8.09, 2.64, 3.16], "N32": [10.11, 2.69, 4.92], "N33": [9.4, 1.93, 0.3], "N34": [3.03, 3.09, 8.62], "N35": [6.72, 2.96, 6.47], "N36": [8.3, 8.12, 2.8], "N37": [1.63, 1.11, 1.49], "N38": [6.93, 7.29, 7.66], "N39": [3.98, 5.3, 3.74], "N40": [2.85, 8.22, 4.15], "N41": [4.43, 7.19, 9.51], "N42": [4.89, 9.41, 8.45], "N43": [5.58, 4.73, 8.1], "N44": [5.77, 7.71, 4.06], "N45": [2.2, 6.57, 0.4], "N46": [4.1, 1.62, 0.25], "N47": [9.72, 0.06, 5.54], "N48": [6.36, 5.55, 5.37], "N49": [7.35, 0.08, 9.34], "N50": [6.81, -0.2, 6.52], "N51": [6.74, 5.3, 2.7], "N52": [0.83, 9.57, 6.78], "N53": [9.88, 0.44, 2.74], "N54": [7.0, 0.95, 1.13], "N55": [2.98, 3.95, 1.55], "N56": [4.83, 7.48, 6.45], "N57": [7.17, 5.92, -0.07], "N58": [9.87, 6.99, 0.83], "N59": [8.34, 4.55, 7.32], "N60": [5.41, 4.22, 0.36], "N61": [8.78, 9.35, 7.65], "N62": [2.68, 0.18, 8.81], "N63": [6.59, 10.54, 3.47], "N64": [0.72, 2.88, 10.04], "Si65": [0.19, 9.79, 5.16], "Si66": [4.62, 8.1, 0.63], "Si67": [0.58, 10.62, 2.52], "Si68": [3.36, 0.32, 1.18], "Si69": [1.91, 2.86, 2.38], "Si70": [5.16, 2.37, 6.41], "Si71": [6.01, 0.01, 8.06], "Si72": [3.22, 4.07, 4.69], "Si73": [8.54, 7.73, 7.23], "Si74": [5.89, 0.03, 5.09], "Si75": [6.84, 1.52, 2.72], "Si76": [4.31, 8.19, 5.04], "Si77": [7.69, 1.59, 10.31], "Si78": [8.51, -0.06, 6.72], "Si79": [5.98, 5.63, 1.19], "Si80": [5.6, 5.83, 3.87], "Si81": [3.21, 9.35, 9.07], "Si82": [0.13, 4.29, 4.31], "Si83": [1.45, 7.29, 4.33], "Si84": [6.7, 8.83, 2.92], "Si85": [3.69, 1.57, 9.02], "Si86": [9.71, 1.98, 3.33], "Si87": [8.93, 9.93, 9.21], "Si88": [9.95, 3.58, 0.15], "Si89": [8.23, 4.39, 2.87], "Si90": [1.65, 5.39, 6.66], "Si91": [4.47, 3.08, 1.15], "Si92": [3.94, 4.32, 7.79], "Si93": [1.3, 3.11, 8.44], "Si94": [10.22, 1.64, 6.21], "Si95": [6.99, 10.07, 0.37], "Si96": [4.25, 1.71, 3.57], "Si97": [9.39, 8.5, 1.46], "Si98": [3.05, 5.73, 2.02], "Si99": [9.09, 7.19, 4.14], "Si100": [6.51, 7.19, 5.89], "Si101": [0.37, 1.46, 0.15], "Si102": [1.14, 0.17, 8.07], "Si103": [8.85, 5.76, 0.32], "Si104": [7.93, 2.86, 7.65], "Si105": [2.77, 6.66, 9.3], "Si106": [0.94, 7.31, 1.36], "Si107": [5.31, 7.75, 8.09], "Si108": [6.71, 4.64, 6.7], "Si109": [2.96, 9.94, 4.0], "Si110": [6.38, 4.36, 9.57], "Si111": [0.9, 7.96, 7.35], "Si112": [9.78, 5.19, 8.0], "Cl113": [0.98, 6.02, 8.72]}}, "gap_in_hse06_ev": 4.48, "gap_in_r2scan_ev": 3.59, "levels": [{"charges": "+1/0", "above_valence_edge_in_hse06_ev": 2.92, "below_conduction_edge_in_hse06_ev": 1.56, "above_valence_edge_in_r2scan_ev": 2.13, "notes_on_hse06": ["Here a carrier lies mainly on the film's atoms beyond the defect's first neighbours at charge +1, in a trap that the film has anyway or that the defect made."]}, {"charges": "0/−1", "above_valence_edge_in_hse06_ev": 1.11, "below_conduction_edge_in_hse06_ev": 3.37, "above_valence_edge_in_r2scan_ev": 0.57, "notes_on_hse06": ["Here the spin changes on the atoms beside the Cl, and hardly on the Cl itself."]}, {"charges": "+1/−1", "above_valence_edge_in_hse06_ev": 2.01, "below_conduction_edge_in_hse06_ev": 2.46, "above_valence_edge_in_r2scan_ev": 1.35, "notes_on_hse06": ["Here a carrier lies mainly on the film's atoms beyond the defect's first neighbours at charge +1, in a trap that the film has anyway or that the defect made."]}], "vertical_levels": [{"from_charge": "0", "to_charge": "−1", "above_valence_edge_in_hse06_ev": 3.19, "below_conduction_edge_in_hse06_ev": 1.29}], "states_in_hse06": [{"charge": "+1", "unpaired_electrons": 0, "carriers": "some trapped elsewhere in the film", "lowest_of_the_charges_tried_at_fermi_levels": "below 2.01 eV", "formation_energy_in_hse06_ev": -0.42, "formation_energy_in_r2scan_ev": 0.11, "correction_included_in_hse06_ev": 0.45, "bonds_of_the_added_Cl": "Si at 2.05 Å", "new_bonds_between_anions": ["N27–N45 at 1.44 Å"], "trapped_pairs": [{"what": "two holes, in a new bond", "mainly_on": [{"atom": "N27", "from_the_added_atom_angstrom": 4.0, "bonds": "N at 1.44, Si at 1.71, Si at 1.74 Å"}, {"atom": "N45", "from_the_added_atom_angstrom": 3.0, "bonds": "N at 1.44, Si at 1.76, Si at 1.87 Å"}]}], "unpaired_electrons_tried_in_either_method": [0, 2], "starts": {"HSE06": 2, "r²SCAN": 25}, "largest_force_ev_per_angstrom": 0.039, "relaxed_positions_of_atoms_that_moved_over_0.15_angstrom": {"N2": [4.59, 6.38, 1.62], "N8": [1.72, 6.51, 2.67], "N14": [5.89, 8.84, 1.19], "N20": [2.17, 8.09, 8.42], "N21": [0.41, 9.24, 1.78], "N23": [3.05, 5.62, 7.54], "N25": [1.29, 6.9, 6.0], "N27": [2.97, 9.62, 0.2], "N39": [4.04, 5.23, 3.89], "N45": [2.84, 8.38, 0.94], "N58": [10.06, 7.07, 0.83], "N62": [2.69, 0.23, 8.63], "Si66": [4.49, 7.83, 0.72], "Si68": [3.2, 0.42, 1.17], "Si79": [6.05, 5.5, 1.22], "Si98": [3.22, 5.56, 2.37], "Si105": [2.97, 6.67, 8.86], "Si106": [1.17, 7.7, 1.43], "Cl113": [1.83, 5.68, 10.25]}}, {"charge": "0", "unpaired_electrons": 1, "carriers": "on or beside the defect", "formation_energy_in_hse06_ev": 2.5, "formation_energy_in_r2scan_ev": 2.25, "bonds_of_the_added_Cl": "Si at 2.06 Å", "atoms_with_most_spin": [{"atom": "N45", "spin": 0.69, "from_the_added_atom_angstrom": 2.5, "bonds": "Si at 1.74, Si at 1.84, Si at 2.09 Å"}, {"atom": "N27", "spin": 0.15, "from_the_added_atom_angstrom": 4.5, "bonds": "Si at 1.69, Si at 1.73, Si at 1.86 Å"}], "unpaired_electrons_tried_in_either_method": [1], "starts": {"HSE06": 1, "r²SCAN": 16}, "largest_force_ev_per_angstrom": 0.014, "relaxed_positions_of_atoms_that_moved_over_0.15_angstrom": {"N20": [2.13, 8.15, 8.45], "N23": [2.99, 5.69, 7.67], "N27": [3.52, 9.64, 0.2], "N39": [4.03, 5.26, 3.89], "N45": [2.51, 7.67, 0.54], "N55": [3.02, 3.95, 1.69], "Si66": [4.32, 8.02, 0.66], "Si98": [3.21, 5.62, 2.37], "Si105": [2.82, 6.73, 9.13], "Si106": [1.03, 7.54, 1.44], "Cl113": [1.76, 5.32, 10.18]}}, {"charge": "−1", "unpaired_electrons": 0, "lowest_of_the_charges_tried_at_fermi_levels": "above 2.01 eV", "formation_energy_in_hse06_ev": 3.61, "formation_energy_in_r2scan_ev": 2.81, "correction_included_in_hse06_ev": -0.04, "bonds_of_the_added_Cl": "Si at 2.01 Å", "unpaired_electrons_tried_in_either_method": [0], "starts": {"HSE06": 1, "r²SCAN": 17}, "largest_force_ev_per_angstrom": 0.04, "relaxed_positions_of_atoms_that_moved_over_0.15_angstrom": {"N2": [4.84, 6.5, 1.62], "N8": [1.14, 6.2, 3.17], "N14": [5.9, 8.89, 1.23], "N21": [0.4, 9.12, 1.88], "N22": [0.38, 3.42, 2.68], "N23": [3.02, 5.62, 7.51], "N25": [1.2, 6.89, 6.15], "N32": [10.21, 2.82, 4.86], "N40": [2.75, 8.19, 4.26], "N45": [2.67, 7.28, 1.48], "N60": [5.54, 4.15, 0.36], "Si66": [4.24, 7.96, 0.78], "Si79": [6.14, 5.55, 1.17], "Si82": [0.28, 4.65, 4.01], "Si83": [1.31, 7.31, 4.49], "Si98": [3.32, 5.77, 2.2], "Si105": [2.89, 6.63, 8.87], "Si106": [0.96, 7.41, 1.77], "Cl113": [1.71, 5.49, 10.03]}}]}